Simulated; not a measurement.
{"series": "XPS shifts: split H₂ molecules in amorphous In–Zn oxide (In:Zn = 1:3)", "what_changes": "the site", "about": "These values are gathered from the members' own records, and the series may have further members that aren't given here. A pair of members is compared in the methods that have both. The methods disagree on it if two put it in opposite orders, each by more than any stated margin, and it's otherwise too close to tell if one is within that margin. Signs are counted likewise. A percentage is null where the mean size is within the margin. Agreement between methods doesn't show that they're right.", "quantities": [{"quantity": "the change from the perfect film in the mean initial-state shift of the O other than a hydroxyl's within 4 Å of the defect at charge 0, in eV", "methods_and_checks": ["Plane-wave PAW DFT in VASP 6.6.1, with the potentials In_d, Ga_d_GW, Zn, O and H, at 450 eV, in a periodic amorphous cell of about 72 metal atoms, made self-consistent at the one k-point (¼, ¼, ¼). Each run begins with a rough one in PBEsol, which in a charged cell gives a BRMIX warning, as it starts from neutral atoms. Every run is a single point at a structure that r²SCAN relaxed in our DFT code, in a cell that a learned potential had quenched. A defect's structure is a minimum from a search about one site. It needn't be the lowest there, nor its charge the stable one. The cell has one defect for about 100 O, and a uniform background cancels any charge. Its O are matched to the perfect film's by the least movement, which also names any vacant site, and a distance from the defect is from the nearest of that site and its H. r²SCAN and LAK are meta-GGAs, and HSE06 is a screened hybrid. A shift is a core electron's binding energy, as XPS sees it, less its element's mean in the perfect cell. An initial-state shift has no hole, and is that of the depth of r²SCAN's 1s level, for the metals too. A shift with the hole comes from the cost in total energy of taking an electron from one atom's O 1s, In 3d, Ga 2p or Zn 2p shell and out of the cell, while the valence electrons relax, without spin, and the atoms and the other core electrons are held. That cost less the 1s level's depth is set against its mean over eight O, or two atoms of that metal, drawn at random from the perfect cell, and the difference is added to the initial-state shift. A defect's cell is aligned with the perfect one on the levels of the half of the atoms that lie furthest from the defect. The atoms described are any hydroxyl's O, the nearest metal to any H on metal and, where electrons are trapped, the nearby metal or pair of metals whose spheres gain most s electrons in r²SCAN. Beside an H, those must also match the metals that hold the electrons in our DFT code. If that leaves no O or no metal, the most changed one is added, which is that within 4 Å whose 1s level the defect moves most, up or down. In, Ga and Zn count as bonded to O within 2.65, 2.35 and 2.5 Å, and to H within 2.45, 2.2 and 2.25, and H to O within 1.3. An initial-state shift can have the wrong sign beside a defect: in our first 450 or so defects, r²SCAN's hole added 0.4 to 1.0 eV at a hydroxyl, and took 0.3 to 1.0 eV from a metal with trapped electrons, 0.2 ± 0.1 from a hydride's metal and 0.1 ± 0.2 from an O beside a vacancy. Beside a charged defect that was alone, with no free carriers, the shifts would be roughly 0.2 eV higher for each positive charge and lower for each negative one, which can be 100% of them, and that isn't added. The few drawn atoms leave the zero of the shifts with a hole unsure by about 0.04 eV, or 8% of a shift of 0.5 eV. In five defects' cells, a cutoff of 600 eV or four k-points moved r²SCAN's shifts by at most 0.01 eV, or 2% of their mean size. Between gases, such shifts were within about 5% of those of PySCF with all electrons, though each metal had only two or three gases. No larger cell was tried, and no second code has repeated a film. Against hydroxyls' measured O 1s shifts in eight crystalline hydroxides and oxyhydroxides, r²SCAN's were 14% (0.16 eV) off on average, mostly too small, which passes our bar of 25%. LAK's and HSE06's were 12% off. In amorphous InGaZnO₄, ZnGa₂O₄ and ZnAl₂O₄, seven separations of O 1s from a metal's line, less the same in that metal's own oxide, were 92% (0.23 eV) off in r²SCAN, which misses that bar, though the sources themselves scatter by 0.1 to 0.3 eV. The shifts of metal–metal bonds in GaSe and InSe had the right sign and were 33% too small, but are too few for a test. No shift at a vacancy or a hydride was checked."], "members": [{"member": "cell 1, site 149", "note": "Its form leaves a lasting rearrangement of the film.", "r²SCAN": 0.01}, {"member": "cell 5, site 95", "r²SCAN": -0.05}]}, {"quantity": "the change from the perfect film in the number of the cell's O other than a hydroxyl's with an initial-state shift of over +0.8 eV at charge 0", "methods_and_checks": ["Plane-wave PAW DFT in VASP 6.6.1, with the potentials In_d, Ga_d_GW, Zn, O and H, at 450 eV, in a periodic amorphous cell of about 72 metal atoms, made self-consistent at the one k-point (¼, ¼, ¼). Each run begins with a rough one in PBEsol, which in a charged cell gives a BRMIX warning, as it starts from neutral atoms. Every run is a single point at a structure that r²SCAN relaxed in our DFT code, in a cell that a learned potential had quenched. A defect's structure is a minimum from a search about one site. It needn't be the lowest there, nor its charge the stable one. The cell has one defect for about 100 O, and a uniform background cancels any charge. Its O are matched to the perfect film's by the least movement, which also names any vacant site, and a distance from the defect is from the nearest of that site and its H. r²SCAN and LAK are meta-GGAs, and HSE06 is a screened hybrid. A shift is a core electron's binding energy, as XPS sees it, less its element's mean in the perfect cell. An initial-state shift has no hole, and is that of the depth of r²SCAN's 1s level, for the metals too. A shift with the hole comes from the cost in total energy of taking an electron from one atom's O 1s, In 3d, Ga 2p or Zn 2p shell and out of the cell, while the valence electrons relax, without spin, and the atoms and the other core electrons are held. That cost less the 1s level's depth is set against its mean over eight O, or two atoms of that metal, drawn at random from the perfect cell, and the difference is added to the initial-state shift. A defect's cell is aligned with the perfect one on the levels of the half of the atoms that lie furthest from the defect. The atoms described are any hydroxyl's O, the nearest metal to any H on metal and, where electrons are trapped, the nearby metal or pair of metals whose spheres gain most s electrons in r²SCAN. Beside an H, those must also match the metals that hold the electrons in our DFT code. If that leaves no O or no metal, the most changed one is added, which is that within 4 Å whose 1s level the defect moves most, up or down. In, Ga and Zn count as bonded to O within 2.65, 2.35 and 2.5 Å, and to H within 2.45, 2.2 and 2.25, and H to O within 1.3. An initial-state shift can have the wrong sign beside a defect: in our first 450 or so defects, r²SCAN's hole added 0.4 to 1.0 eV at a hydroxyl, and took 0.3 to 1.0 eV from a metal with trapped electrons, 0.2 ± 0.1 from a hydride's metal and 0.1 ± 0.2 from an O beside a vacancy. Beside a charged defect that was alone, with no free carriers, the shifts would be roughly 0.2 eV higher for each positive charge and lower for each negative one, which can be 100% of them, and that isn't added. The few drawn atoms leave the zero of the shifts with a hole unsure by about 0.04 eV, or 8% of a shift of 0.5 eV. In five defects' cells, a cutoff of 600 eV or four k-points moved r²SCAN's shifts by at most 0.01 eV, or 2% of their mean size. Between gases, such shifts were within about 5% of those of PySCF with all electrons, though each metal had only two or three gases. No larger cell was tried, and no second code has repeated a film. Against hydroxyls' measured O 1s shifts in eight crystalline hydroxides and oxyhydroxides, r²SCAN's were 14% (0.16 eV) off on average, mostly too small, which passes our bar of 25%. LAK's and HSE06's were 12% off. In amorphous InGaZnO₄, ZnGa₂O₄ and ZnAl₂O₄, seven separations of O 1s from a metal's line, less the same in that metal's own oxide, were 92% (0.23 eV) off in r²SCAN, which misses that bar, though the sources themselves scatter by 0.1 to 0.3 eV. The shifts of metal–metal bonds in GaSe and InSe had the right sign and were 33% too small, but are too few for a test. No shift at a vacancy or a hydride was checked."], "members": [{"member": "cell 1, site 149", "note": "Its form leaves a lasting rearrangement of the film.", "r²SCAN": 0.0}, {"member": "cell 5, site 95", "r²SCAN": 0.0}]}, {"quantity": "the O 1s shift of a hydroxyl's O at charge 0, with the hole, in eV", "methods_and_checks": ["Plane-wave PAW DFT in VASP 6.6.1, with the potentials In_d, Ga_d_GW, Zn, O and H, at 450 eV, in a periodic amorphous cell of about 72 metal atoms, made self-consistent at the one k-point (¼, ¼, ¼). Each run begins with a rough one in PBEsol, which in a charged cell gives a BRMIX warning, as it starts from neutral atoms. Every run is a single point at a structure that r²SCAN relaxed in our DFT code, in a cell that a learned potential had quenched. A defect's structure is a minimum from a search about one site. It needn't be the lowest there, nor its charge the stable one. The cell has one defect for about 100 O, and a uniform background cancels any charge. Its O are matched to the perfect film's by the least movement, which also names any vacant site, and a distance from the defect is from the nearest of that site and its H. r²SCAN and LAK are meta-GGAs, and HSE06 is a screened hybrid. A shift is a core electron's binding energy, as XPS sees it, less its element's mean in the perfect cell. An initial-state shift has no hole, and is that of the depth of r²SCAN's 1s level, for the metals too. A shift with the hole comes from the cost in total energy of taking an electron from one atom's O 1s, In 3d, Ga 2p or Zn 2p shell and out of the cell, while the valence electrons relax, without spin, and the atoms and the other core electrons are held. That cost less the 1s level's depth is set against its mean over eight O, or two atoms of that metal, drawn at random from the perfect cell, and the difference is added to the initial-state shift. A defect's cell is aligned with the perfect one on the levels of the half of the atoms that lie furthest from the defect. The atoms described are any hydroxyl's O, the nearest metal to any H on metal and, where electrons are trapped, the nearby metal or pair of metals whose spheres gain most s electrons in r²SCAN. Beside an H, those must also match the metals that hold the electrons in our DFT code. If that leaves no O or no metal, the most changed one is added, which is that within 4 Å whose 1s level the defect moves most, up or down. In, Ga and Zn count as bonded to O within 2.65, 2.35 and 2.5 Å, and to H within 2.45, 2.2 and 2.25, and H to O within 1.3. An initial-state shift can have the wrong sign beside a defect: in our first 450 or so defects, r²SCAN's hole added 0.4 to 1.0 eV at a hydroxyl, and took 0.3 to 1.0 eV from a metal with trapped electrons, 0.2 ± 0.1 from a hydride's metal and 0.1 ± 0.2 from an O beside a vacancy. Beside a charged defect that was alone, with no free carriers, the shifts would be roughly 0.2 eV higher for each positive charge and lower for each negative one, which can be 100% of them, and that isn't added. The few drawn atoms leave the zero of the shifts with a hole unsure by about 0.04 eV, or 8% of a shift of 0.5 eV. In five defects' cells, a cutoff of 600 eV or four k-points moved r²SCAN's shifts by at most 0.01 eV, or 2% of their mean size. Between gases, such shifts were within about 5% of those of PySCF with all electrons, though each metal had only two or three gases. No larger cell was tried, and no second code has repeated a film. Against hydroxyls' measured O 1s shifts in eight crystalline hydroxides and oxyhydroxides, r²SCAN's were 14% (0.16 eV) off on average, mostly too small, which passes our bar of 25%. LAK's and HSE06's were 12% off. In amorphous InGaZnO₄, ZnGa₂O₄ and ZnAl₂O₄, seven separations of O 1s from a metal's line, less the same in that metal's own oxide, were 92% (0.23 eV) off in r²SCAN, which misses that bar, though the sources themselves scatter by 0.1 to 0.3 eV. The shifts of metal–metal bonds in GaSe and InSe had the right sign and were 33% too small, but are too few for a test. No shift at a vacancy or a hydride was checked."], "members": [{"member": "cell 1, site 149, O 88 (InZn)", "note": "Its form leaves a lasting rearrangement of the film.", "r²SCAN": 1.03, "LAK": 1.23, "HSE06": 1.06}, {"member": "cell 5, site 95, O 119 (Zn3)", "r²SCAN": 2.05, "LAK": 2.14, "HSE06": 2.1}], "agreement": {"margin": 0.05, "all methods": {"on_each_member's_sign": {"agree": 2, "disagree": 0}, "on_each_pair's_order": {"agree": 1, "disagree": 0}}, "LAK against r²SCAN": {"on_each_member's_sign": {"agree": 2, "disagree": 0}, "on_each_pair's_order": {"agree": 1, "disagree": 0}, "mean_difference": 0.145, "mean_absolute_difference_as_percent_of_the_mean_size": 9.4, "mean_absolute_difference_in_changes_between_members_as_percent_of_their_mean_size": 10.8}, "HSE06 against r²SCAN": {"on_each_member's_sign": {"agree": 2, "disagree": 0}, "on_each_pair's_order": {"agree": 1, "disagree": 0}, "mean_difference": 0.04, "mean_absolute_difference_as_percent_of_the_mean_size": 2.6, "mean_absolute_difference_in_changes_between_members_as_percent_of_their_mean_size": 2.0}}}, {"quantity": "the Zn 2p shift of the nearest metal to an H on metal at charge 0, with the hole, in eV", "methods_and_checks": ["Plane-wave PAW DFT in VASP 6.6.1, with the potentials In_d, Ga_d_GW, Zn, O and H, at 450 eV, in a periodic amorphous cell of about 72 metal atoms, made self-consistent at the one k-point (¼, ¼, ¼). Each run begins with a rough one in PBEsol, which in a charged cell gives a BRMIX warning, as it starts from neutral atoms. Every run is a single point at a structure that r²SCAN relaxed in our DFT code, in a cell that a learned potential had quenched. A defect's structure is a minimum from a search about one site. It needn't be the lowest there, nor its charge the stable one. The cell has one defect for about 100 O, and a uniform background cancels any charge. Its O are matched to the perfect film's by the least movement, which also names any vacant site, and a distance from the defect is from the nearest of that site and its H. r²SCAN and LAK are meta-GGAs, and HSE06 is a screened hybrid. A shift is a core electron's binding energy, as XPS sees it, less its element's mean in the perfect cell. An initial-state shift has no hole, and is that of the depth of r²SCAN's 1s level, for the metals too. A shift with the hole comes from the cost in total energy of taking an electron from one atom's O 1s, In 3d, Ga 2p or Zn 2p shell and out of the cell, while the valence electrons relax, without spin, and the atoms and the other core electrons are held. That cost less the 1s level's depth is set against its mean over eight O, or two atoms of that metal, drawn at random from the perfect cell, and the difference is added to the initial-state shift. A defect's cell is aligned with the perfect one on the levels of the half of the atoms that lie furthest from the defect. The atoms described are any hydroxyl's O, the nearest metal to any H on metal and, where electrons are trapped, the nearby metal or pair of metals whose spheres gain most s electrons in r²SCAN. Beside an H, those must also match the metals that hold the electrons in our DFT code. If that leaves no O or no metal, the most changed one is added, which is that within 4 Å whose 1s level the defect moves most, up or down. In, Ga and Zn count as bonded to O within 2.65, 2.35 and 2.5 Å, and to H within 2.45, 2.2 and 2.25, and H to O within 1.3. An initial-state shift can have the wrong sign beside a defect: in our first 450 or so defects, r²SCAN's hole added 0.4 to 1.0 eV at a hydroxyl, and took 0.3 to 1.0 eV from a metal with trapped electrons, 0.2 ± 0.1 from a hydride's metal and 0.1 ± 0.2 from an O beside a vacancy. Beside a charged defect that was alone, with no free carriers, the shifts would be roughly 0.2 eV higher for each positive charge and lower for each negative one, which can be 100% of them, and that isn't added. The few drawn atoms leave the zero of the shifts with a hole unsure by about 0.04 eV, or 8% of a shift of 0.5 eV. In five defects' cells, a cutoff of 600 eV or four k-points moved r²SCAN's shifts by at most 0.01 eV, or 2% of their mean size. Between gases, such shifts were within about 5% of those of PySCF with all electrons, though each metal had only two or three gases. No larger cell was tried, and no second code has repeated a film. Against hydroxyls' measured O 1s shifts in eight crystalline hydroxides and oxyhydroxides, r²SCAN's were 14% (0.16 eV) off on average, mostly too small, which passes our bar of 25%. LAK's and HSE06's were 12% off. In amorphous InGaZnO₄, ZnGa₂O₄ and ZnAl₂O₄, seven separations of O 1s from a metal's line, less the same in that metal's own oxide, were 92% (0.23 eV) off in r²SCAN, which misses that bar, though the sources themselves scatter by 0.1 to 0.3 eV. The shifts of metal–metal bonds in GaSe and InSe had the right sign and were 33% too small, but are too few for a test. No shift at a vacancy or a hydride was checked."], "members": [{"member": "cell 1, site 149, Zn 32 (3 O and 1 H)", "note": "Its form leaves a lasting rearrangement of the film.", "r²SCAN": 0.25, "LAK": 0.23, "HSE06": 0.26}, {"member": "cell 5, site 95, Zn 53 (4 O and 1 H)", "r²SCAN": 0.19, "LAK": 0.2, "HSE06": 0.18}], "agreement": {"margin": 0.05, "all methods": {"on_each_member's_sign": {"agree": 2, "disagree": 0}, "on_each_pair's_order": {"agree": 0, "disagree": 0, "too_close_to_tell": 1}}, "LAK against r²SCAN": {"on_each_member's_sign": {"agree": 2, "disagree": 0}, "on_each_pair's_order": {"agree": 0, "disagree": 0, "too_close_to_tell": 1}, "mean_difference": -0.005, "mean_absolute_difference_as_percent_of_the_mean_size": 6.8, "mean_absolute_difference_in_changes_between_members_as_percent_of_their_mean_size": 50.0}, "HSE06 against r²SCAN": {"on_each_member's_sign": {"agree": 2, "disagree": 0}, "on_each_pair's_order": {"agree": 1, "disagree": 0}, "mean_difference": 0.0, "mean_absolute_difference_as_percent_of_the_mean_size": 4.5, "mean_absolute_difference_in_changes_between_members_as_percent_of_their_mean_size": 33.3}}}]}